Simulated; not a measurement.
{"material": "amorphous Ta₀.₇Zr₀.₃O₂.₃₅ on GaN", "family": "amorphous insulators on GaN and silicon carbide", "design": {"channel": "GaN", "host": "Ta", "guest": "Zr", "share": 0.3, "nitrogen": 0}, "what": "one periodic stack of amorphous Ta₀.₇Zr₀.₃O₂.₃₅ and GaN(0001), with two interfaces", "formula": "Ga120Ta22Zr9H18N120O82", "method": "Quenched from the melt with the learned potential PET-MAD, and partly relaxed in r²SCAN with the channel's inner planes held. The barriers use this stack's line-up, HSE06 edges for the channel, and dielectric-dependent PBE0 edges for the vibrating glass. The channel is two mirrored halves, whose backs are capped with hydrogen and face each other across a gap.", "check_against_measurements": {"summary": "Barriers for holes were compared with 18 photoemission values from three groups, mostly of simple oxides on GaN. A change of insulator within one group's values was 0.63 eV off, against 1.03 eV for predicting no change, but among the metal oxides alone it was hardly better than predicting no change. Barriers for electrons failed the same check (1.6 eV off, no better than no change), and oxynitrides, the interface's own dipole and the other properties are unchecked.", "properties": {"barrier for holes": {"bar": "missed, with an error in a change of 0.63 eV, where 0.5 was allowed and predicting no change gives 1.03", "least_change_taken_as_resolved": "0.65 eV"}}, "failed": {"barrier for electrons": "an error in a change of 1.63 eV, against a bar of 0.50 and 1.60 for predicting no change"}}, "known_limit": "Against 12 measured cases on GaN and SiC, ten of this method's conduction edges were within about 0.8 eV, as often high as low. MgO's was about 3 eV too low, and that of an oxide of Al and Ti 1.5 eV too high. So a change in the barrier for electrons between insulators was no better than predicting none.", "caveats": ["By our own rule, a cell is partly crystallised if its cations' strongest Bragg peak is over half a perfect crystal's. Glassy ones have 0.15 to 0.4 of it, and some lie between.", "The hybrid's gaps of these glasses can miss those of real films by about 2 eV either way. Silica's is 9.9 eV against a measured 8.9 (Afanas'ev and Stesmans, 2000), and MgO's barriers on GaN are 2.3 eV for holes and 0.1 for electrons, against a measured 1.2 and 2.8 (Supardan and colleagues, 2019)."], "against_photoemission": "This very pair wasn't compared. In the check's Ta₂O₅ on GaN, the insulator's conduction edge over the channel's valence edge is 0.78 eV above one group's measured value, and the barrier for holes is 0.44 eV above one group's measured value. This design may miss by another amount.", "quench_ps": 13.8, "partly_crystallised": false, "strongest_bragg_peak_of_the_cations": 0.243, "barriers_ev": {"electrons": 1.549, "holes": 0.833}, "r2scan_gap_at_one_k_point_ev": 2.366, "largest_force_left_ev_angstrom": 0.08, "structure_from_learned_potential": {"lattice_angstrom": [[9.567, 5.524, 0.0], [-9.567, 5.524, 0.0], [0.0, 0.0, 46.891]], "sites_fractional": [["Ga", 0.9975, 0.4963, 0.5971], ["Ga", 0.1712, 0.8345, 0.5986], ["Ga", 0.9992, 0.999, 0.5958], ["Ga", 0.1629, 0.3293, 0.6], ["Ga", 0.3284, 0.6644, 0.5971], ["Ga", 0.3303, 0.1637, 0.5978], ["Ga", 0.4986, 0.5016, 0.5989], ["Ga", 0.6678, 0.8354, 0.597], ["Ga", 0.4997, 0.0004, 0.5983], ["Ga", 0.6684, 0.3366, 0.5987], ["Ga", 0.8351, 0.6678, 0.5978], ["Ga", 0.8298, 0.166, 0.5981], ["N", 0.162, 0.6647, 0.5841], ["N", 0.3354, 0.0002, 0.5838], ["N", 0.1661, 0.1674, 0.5842], ["N", 0.3289, 0.4958, 0.5854], ["N", 0.4978, 0.8324, 0.5849], ["N", 0.4995, 0.3342, 0.5862], ["N", 0.6674, 0.6668, 0.5847], ["N", 0.8318, 0.0014, 0.5836], ["N", 0.6661, 0.1687, 0.5849], ["N", 0.8317, 0.4999, 0.584], ["N", 0.003, 0.8334, 0.5849], ["N", 0.9987, 0.3301, 0.5847], ["Ga", 0.1658, 0.6666, 0.5428], ["Ga", 0.3336, 0.9999, 0.5428], ["Ga", 0.167, 0.1676, 0.5429], ["Ga", 0.3323, 0.4987, 0.5434], ["Ga", 0.4996, 0.8335, 0.543], ["Ga", 0.5001, 0.3335, 0.5436], ["Ga", 0.6669, 0.6664, 0.543], ["Ga", 0.833, 0.0005, 0.5424], ["Ga", 0.6667, 0.1671, 0.5431], ["Ga", 0.833, 0.4997, 0.5428], ["Ga", 0.0008, 0.833, 0.543], ["Ga", 0.0002, 0.3326, 0.5431], ["N", 0.0, 0.5, 0.5293], ["N", 0.1667, 0.8333, 0.5293], ["N", 0.0, 0.0, 0.5293], ["N", 0.1667, 0.3333, 0.5293], ["N", 0.3333, 0.6667, 0.5293], ["N", 0.3333, 0.1667, 0.5293], ["N", 0.5, 0.5, 0.5293], ["N", 0.6667, 0.8333, 0.5293], ["N", 0.5, 0.0, 0.5293], ["N", 0.6667, 0.3333, 0.5293], ["N", 0.8333, 0.6667, 0.5293], ["N", 0.8333, 0.1667, 0.5293], ["Ga", 0.0, 0.5, 0.4876], ["Ga", 0.1667, 0.8333, 0.4876], ["Ga", 0.0, 0.0, 0.4876], ["Ga", 0.1667, 0.3333, 0.4876], ["Ga", 0.3333, 0.6667, 0.4876], ["Ga", 0.3333, 0.1667, 0.4876], ["Ga", 0.5, 0.5, 0.4876], ["Ga", 0.6667, 0.8333, 0.4876], ["Ga", 0.5, 0.0, 0.4876], ["Ga", 0.6667, 0.3333, 0.4876], ["Ga", 0.8333, 0.6667, 0.4876], ["Ga", 0.8333, 0.1667, 0.4876], ["N", 0.1667, 0.6667, 0.4739], ["N", 0.3333, 1.0, 0.4739], ["N", 0.1667, 0.1667, 0.4739], ["N", 0.3333, 0.5, 0.4739], ["N", 0.5, 0.8333, 0.4739], ["N", 0.5, 0.3333, 0.4739], ["N", 0.6667, 0.6667, 0.4739], ["N", 0.8333, 1.0, 0.4739], ["N", 0.6667, 0.1667, 0.4739], ["N", 0.8333, 0.5, 0.4739], ["N", 0.0, 0.8333, 0.4739], ["N", 1.0, 0.3333, 0.4739], ["Ga", 0.1667, 0.6667, 0.4322], ["Ga", 0.3333, 1.0, 0.4322], ["Ga", 0.1667, 0.1667, 0.4322], ["Ga", 0.3333, 0.5, 0.4322], ["Ga", 0.5, 0.8333, 0.4322], ["Ga", 0.5, 0.3333, 0.4322], ["Ga", 0.6667, 0.6667, 0.4322], ["Ga", 0.8333, 1.0, 0.4322], ["Ga", 0.6667, 0.1667, 0.4322], ["Ga", 0.8333, 0.5, 0.4322], ["Ga", 0.0, 0.8333, 0.4322], ["Ga", 1.0, 0.3333, 0.4322], ["N", 0.0, 0.5, 0.4185], ["N", 0.1667, 0.8333, 0.4185], ["N", 0.0, 0.0, 0.4185], ["N", 0.1667, 0.3333, 0.4185], ["N", 0.3333, 0.6667, 0.4185], ["N", 0.3333, 0.1667, 0.4185], ["N", 0.5, 0.5, 0.4185], ["N", 0.6667, 0.8333, 0.4185], ["N", 0.5, 0.0, 0.4185], ["N", 0.6667, 0.3333, 0.4185], ["N", 0.8333, 0.6667, 0.4185], ["N", 0.8333, 0.1667, 0.4185], ["Ga", 0.0, 0.5, 0.3768], ["Ga", 0.1667, 0.8333, 0.3768], ["Ga", 0.0, 0.0, 0.3768], ["Ga", 0.1667, 0.3333, 0.3768], ["Ga", 0.3333, 0.6667, 0.3768], ["Ga", 0.3333, 0.1667, 0.3768], ["Ga", 0.5, 0.5, 0.3768], ["Ga", 0.6667, 0.8333, 0.3768], ["Ga", 0.5, 0.0, 0.3768], ["Ga", 0.6667, 0.3333, 0.3768], ["Ga", 0.8333, 0.6667, 0.3768], ["Ga", 0.8333, 0.1667, 0.3768], ["N", 0.1667, 0.6667, 0.3632], ["N", 0.3333, 1.0, 0.3632], ["N", 0.1667, 0.1667, 0.3632], ["N", 0.3333, 0.5, 0.3632], ["N", 0.5, 0.8333, 0.3632], ["N", 0.5, 0.3333, 0.3632], ["N", 0.6667, 0.6667, 0.3632], ["N", 0.8333, 1.0, 0.3632], ["N", 0.6667, 0.1667, 0.3632], ["N", 0.8333, 0.5, 0.3632], ["N", 0.0, 0.8333, 0.3632], ["N", 1.0, 0.3333, 0.3632], ["H", 0.3333, 1.0, 0.3414], ["H", 0.1667, 0.1667, 0.3414], ["H", 0.3333, 0.5, 0.3414], ["H", 0.5, 0.8333, 0.3414], ["H", 0.6667, 0.6667, 0.3414], ["H", 0.6667, 0.1667, 0.3414], ["H", 0.8333, 0.5, 0.3414], ["H", 0.0, 0.8333, 0.3414], ["H", 1.0, 0.3333, 0.3414], ["Ga", 0.0003, 0.502, 0.0031], ["Ga", 0.1647, 0.8351, 0.9987], ["Ga", 0.9991, 0.9993, 0.9984], ["Ga", 0.1666, 0.3367, 0.0039], ["Ga", 0.3334, 0.6687, 0.0023], ["Ga", 0.3336, 0.1653, 0.9987], ["Ga", 0.4969, 0.4975, 1.0], ["Ga", 0.6655, 0.8354, 0.0002], ["Ga", 0.4961, 0.9997, 0.0001], ["Ga", 0.6695, 0.3416, 0.9985], ["Ga", 0.8347, 0.6699, 0.9999], ["Ga", 0.8372, 0.169, 1.0], ["N", 0.1672, 0.6713, 0.0141], ["N", 0.33, 0.0002, 0.014], ["N", 0.1664, 0.1655, 0.0129], ["N", 0.3348, 0.5034, 0.0152], ["N", 0.5007, 0.8366, 0.0142], ["N", 0.4992, 0.3308, 0.0134], ["N", 0.6646, 0.6667, 0.0126], ["N", 0.8348, 0.0019, 0.0135], ["N", 0.6682, 0.1702, 0.0112], ["N", 0.8338, 0.5042, 0.0144], ["N", 0.9995, 0.8355, 0.0137], ["N", 0.9978, 0.3327, 0.0157], ["Ga", 0.167, 0.6682, 0.0556], ["Ga", 0.3324, 1.0, 0.0551], ["Ga", 0.1667, 0.1651, 0.055], ["Ga", 0.3344, 0.5008, 0.0562], ["Ga", 0.5006, 0.8343, 0.0556], ["Ga", 0.4997, 0.3324, 0.0549], ["Ga", 0.6665, 0.6666, 0.0548], ["Ga", 0.8343, 0.0005, 0.0551], ["Ga", 0.6671, 0.1677, 0.0543], ["Ga", 0.8327, 0.5005, 0.0556], ["Ga", 0.0002, 0.8337, 0.055], ["Ga", 0.9991, 0.3327, 0.0565], ["N", 0.0, 0.5, 0.069], ["N", 0.1667, 0.8333, 0.069], ["N", 0.0, 0.0, 0.069], ["N", 0.1667, 0.3333, 0.069], ["N", 0.3333, 0.6667, 0.069], ["N", 0.3333, 0.1667, 0.069], ["N", 0.5, 0.5, 0.069], ["N", 0.6667, 0.8333, 0.069], ["N", 0.5, 0.0, 0.069], ["N", 0.6667, 0.3333, 0.069], ["N", 0.8333, 0.6667, 0.069], ["N", 0.8333, 0.1667, 0.069], ["Ga", 0.0, 0.5, 0.1108], ["Ga", 0.1667, 0.8333, 0.1108], ["Ga", 0.0, 0.0, 0.1108], ["Ga", 0.1667, 0.3333, 0.1108], ["Ga", 0.3333, 0.6667, 0.1108], ["Ga", 0.3333, 0.1667, 0.1108], ["Ga", 0.5, 0.5, 0.1108], ["Ga", 0.6667, 0.8333, 0.1108], ["Ga", 0.5, 0.0, 0.1108], ["Ga", 0.6667, 0.3333, 0.1108], ["Ga", 0.8333, 0.6667, 0.1108], ["Ga", 0.8333, 0.1667, 0.1108], ["N", 0.1667, 0.6667, 0.1244], ["N", 0.3333, 1.0, 0.1244], ["N", 0.1667, 0.1667, 0.1244], ["N", 0.3333, 0.5, 0.1244], ["N", 0.5, 0.8333, 0.1244], ["N", 0.5, 0.3333, 0.1244], ["N", 0.6667, 0.6667, 0.1244], ["N", 0.8333, 1.0, 0.1244], ["N", 0.6667, 0.1667, 0.1244], ["N", 0.8333, 0.5, 0.1244], ["N", 0.0, 0.8333, 0.1244], ["N", 1.0, 0.3333, 0.1244], ["Ga", 0.1667, 0.6667, 0.1662], ["Ga", 0.3333, 1.0, 0.1662], ["Ga", 0.1667, 0.1667, 0.1662], ["Ga", 0.3333, 0.5, 0.1662], ["Ga", 0.5, 0.8333, 0.1662], ["Ga", 0.5, 0.3333, 0.1662], ["Ga", 0.6667, 0.6667, 0.1662], ["Ga", 0.8333, 1.0, 0.1662], ["Ga", 0.6667, 0.1667, 0.1662], ["Ga", 0.8333, 0.5, 0.1662], ["Ga", 0.0, 0.8333, 0.1662], ["Ga", 1.0, 0.3333, 0.1662], ["N", 0.0, 0.5, 0.1798], ["N", 0.1667, 0.8333, 0.1798], ["N", 0.0, 0.0, 0.1798], ["N", 0.1667, 0.3333, 0.1798], ["N", 0.3333, 0.6667, 0.1798], ["N", 0.3333, 0.1667, 0.1798], ["N", 0.5, 0.5, 0.1798], ["N", 0.6667, 0.8333, 0.1798], ["N", 0.5, 0.0, 0.1798], ["N", 0.6667, 0.3333, 0.1798], ["N", 0.8333, 0.6667, 0.1798], ["N", 0.8333, 0.1667, 0.1798], ["Ga", 0.0, 0.5, 0.2215], ["Ga", 0.1667, 0.8333, 0.2215], ["Ga", 0.0, 0.0, 0.2215], ["Ga", 0.1667, 0.3333, 0.2215], ["Ga", 0.3333, 0.6667, 0.2215], ["Ga", 0.3333, 0.1667, 0.2215], ["Ga", 0.5, 0.5, 0.2215], ["Ga", 0.6667, 0.8333, 0.2215], ["Ga", 0.5, 0.0, 0.2215], ["Ga", 0.6667, 0.3333, 0.2215], ["Ga", 0.8333, 0.6667, 0.2215], ["Ga", 0.8333, 0.1667, 0.2215], ["N", 0.1667, 0.6667, 0.2352], ["N", 0.3333, 1.0, 0.2352], ["N", 0.1667, 0.1667, 0.2352], ["N", 0.3333, 0.5, 0.2352], ["N", 0.5, 0.8333, 0.2352], ["N", 0.5, 0.3333, 0.2352], ["N", 0.6667, 0.6667, 0.2352], ["N", 0.8333, 1.0, 0.2352], ["N", 0.6667, 0.1667, 0.2352], ["N", 0.8333, 0.5, 0.2352], ["N", 0.0, 0.8333, 0.2352], ["N", 1.0, 0.3333, 0.2352], ["H", 0.3333, 1.0, 0.257], ["H", 0.1667, 0.1667, 0.257], ["H", 0.3333, 0.5, 0.257], ["H", 0.5, 0.8333, 0.257], ["H", 0.6667, 0.6667, 0.257], ["H", 0.6667, 0.1667, 0.257], ["H", 0.8333, 0.5, 0.257], ["H", 0.0, 0.8333, 0.257], ["H", 1.0, 0.3333, 0.257], ["O", 0.3384, 0.6777, 0.9631], ["O", 0.8669, 0.5149, 0.8012], ["Zr", 0.8017, 0.9864, 0.9345], ["Ta", 0.2675, 0.6982, 0.6713], ["O", 0.1785, 0.9808, 0.8403], ["O", 0.1348, 0.9696, 0.6856], ["Zr", 0.8336, 0.3544, 0.7253], ["O", 0.4656, 0.1571, 0.68], ["Ta", 0.5293, 0.9243, 0.8791], ["Ta", 0.6242, 0.1799, 0.6622], ["Ta", 0.7423, 0.5298, 0.9312], ["O", 0.6757, 0.8622, 0.7947], ["Zr", 0.5997, 0.6755, 0.8796], ["O", 0.1896, 0.1141, 0.7354], ["O", 0.5434, 0.4194, 0.7893], ["O", 0.4543, 0.9967, 0.9624], ["O", 0.1213, 0.4535, 0.8675], ["O", 0.6719, 0.8696, 0.9619], ["O", 0.1634, 0.3445, 0.9648], ["O", 0.8649, 0.8727, 0.9112], ["O", 0.1344, 0.747, 0.7993], ["Ta", 0.016, 0.3528, 0.9403], ["O", 0.6986, 0.0645, 0.9082], ["O", 0.3005, 0.1287, 0.6358], ["Ta", 0.2865, 0.0009, 0.6637], ["Ta", 0.0319, 0.9784, 0.7197], ["Ta", 0.2436, 0.3661, 0.8778], ["O", 0.1531, 0.8527, 0.9596], ["O", 0.3664, 0.8355, 0.8559], ["O", 0.2116, 0.8467, 0.637], ["O", 0.7083, 0.2554, 0.759], ["O", 0.9927, 0.8022, 0.7345], ["O", 0.0016, 0.4759, 0.9651], ["Ta", 0.5128, 0.0733, 0.7821], ["Zr", 0.3104, 0.3296, 0.9392], ["Ta", 0.6994, 0.3873, 0.7864], ["O", 0.3798, 0.9605, 0.8088], ["O", 0.5195, 0.026, 0.6376], ["O", 0.8817, 0.7678, 0.7886], ["Zr", 0.4801, 0.503, 0.8232], ["O", 0.4931, 0.3962, 0.7262], ["Ta", 0.8987, 0.551, 0.66], ["O", 0.8767, 0.1781, 0.959], ["O", 0.0844, 0.6837, 0.8581], ["O", 0.3414, 0.8795, 0.685], ["O", 0.8339, 0.3829, 0.8649], ["O", 0.8506, 0.6571, 0.637], ["O", 0.4243, 0.1432, 0.761], ["O", 0.8501, 0.6876, 0.9603], ["O", 0.344, 0.8532, 0.9119], ["O", 0.6719, 0.8353, 0.6363], ["O", 0.3257, 0.3186, 0.8422], ["Ta", 0.3269, 0.6746, 0.9249], ["O", 0.6247, 0.2232, 0.809], ["O", 0.5005, 0.5284, 0.6379], ["O", 0.6683, 0.387, 0.903], ["O", 0.7368, 0.2026, 0.6934], ["O", 0.7942, 0.4732, 0.6945], ["O", 0.8824, 0.34, 0.9126], ["O", 0.5373, 0.9439, 0.7618], ["Ta", 0.0086, 0.5192, 0.8804], ["O", 0.4571, 0.7181, 0.6814], ["O", 0.8194, 0.1509, 0.639], ["O", 0.9736, 0.9967, 0.6348], ["O", 0.9883, 0.3199, 0.7236], ["O", 0.4246, 0.6102, 0.8002], ["Ta", 0.2207, 0.8369, 0.8329], ["O", 0.496, 0.1317, 0.9104], ["O", 0.1233, 0.2883, 0.6393], ["O", 0.4653, 0.4626, 0.9621], ["Zr", 0.3459, 0.2801, 0.7559], ["O", 0.9777, 0.05, 0.8122], ["O", 0.071, 0.6597, 0.6771], ["O", 0.6905, 0.3981, 0.9611], ["O", 0.2984, 0.6508, 0.6354], ["O", 0.5167, 0.7766, 0.9075], ["Ta", 0.1669, 0.4898, 0.7336], ["O", 0.3219, 0.1577, 0.9577], ["O", 0.3066, 0.6635, 0.7493], ["O", 0.0917, 0.1946, 0.8607], ["O", 0.901, 0.982, 0.7481], ["O", 0.6363, 0.8637, 0.8613], ["O", 0.7017, 0.6752, 0.6867], ["O", 0.6542, 0.6116, 0.8449], ["O", 0.6039, 0.1082, 0.8624], ["Ta", 0.3481, 0.0132, 0.9335], ["O", 0.127, 0.5635, 0.9166], ["O", 0.6895, 0.3428, 0.6394], ["O", 0.7773, 0.5137, 0.7506], ["O", 0.2475, 0.3912, 0.7492], ["O", 0.3323, 0.5112, 0.9146], ["Ta", 0.1597, 0.1373, 0.8293], ["O", 0.9776, 0.9782, 0.9584], ["Zr", 0.9799, 0.6705, 0.7693], ["Ta", 0.9994, 0.8416, 0.9323], ["Ta", 0.6978, 0.2387, 0.8921], ["O", 0.9254, 0.6445, 0.9124], ["O", 0.4084, 0.5488, 0.8632], ["Ta", 0.8543, 0.917, 0.7857], ["O", 0.6381, 0.6027, 0.916], ["O", 0.3396, 0.2942, 0.8987], ["O", 0.1641, 0.9615, 0.9129], ["O", 0.0223, 0.5375, 0.7461], ["O", 0.2444, 0.2082, 0.7942], ["O", 0.2091, 0.5369, 0.6952], ["O", 0.6153, 0.6886, 0.7454], ["Ta", 0.9692, 0.1339, 0.6551], ["Ta", 0.5804, 0.6868, 0.6609], ["O", 0.1084, 0.2886, 0.9135], ["Zr", 0.6648, 0.5677, 0.7238], ["Zr", 0.4965, 0.7426, 0.7673], ["O", 0.9613, 0.0686, 0.6924], ["O", 0.9674, 0.4666, 0.6359]]}, "structure_after_r2scan": {"lattice_angstrom": [[9.567, 5.524, 0.0], [-9.567, 5.524, 0.0], [0.0, 0.0, 46.891]], "sites_fractional": [["Ga", 0.9977, 0.4943, 0.5969], ["Ga", 0.1708, 0.8338, 0.598], ["Ga", 0.999, 0.9976, 0.5961], ["Ga", 0.1621, 0.3269, 0.6005], ["Ga", 0.3285, 0.663, 0.5975], ["Ga", 0.3313, 0.1621, 0.5985], ["Ga", 0.4985, 0.4988, 0.5987], ["Ga", 0.6679, 0.8326, 0.5976], ["Ga", 0.4995, 0.9985, 0.5979], ["Ga", 0.6687, 0.3343, 0.5987], ["Ga", 0.8363, 0.6657, 0.598], ["Ga", 0.8298, 0.1633, 0.598], ["N", 0.1628, 0.6633, 0.5842], ["N", 0.3358, 0.9995, 0.5836], ["N", 0.1668, 0.1658, 0.5846], ["N", 0.3286, 0.4941, 0.5856], ["N", 0.4984, 0.8303, 0.5851], ["N", 0.5, 0.3322, 0.586], ["N", 0.668, 0.6647, 0.5849], ["N", 0.8311, 0.9986, 0.5837], ["N", 0.6665, 0.1669, 0.5846], ["N", 0.8323, 0.4981, 0.584], ["N", 0.0022, 0.8323, 0.5847], ["N", 0.9987, 0.328, 0.5847], ["Ga", 0.166, 0.6665, 0.5428], ["Ga", 0.3338, 0.0001, 0.5427], ["Ga", 0.1672, 0.1675, 0.5431], ["Ga", 0.3321, 0.4984, 0.5436], ["Ga", 0.4998, 0.8332, 0.5432], ["Ga", 0.5001, 0.3331, 0.5437], ["Ga", 0.667, 0.6663, 0.5432], ["Ga", 0.8327, 0.0, 0.5425], ["Ga", 0.6668, 0.167, 0.543], ["Ga", 0.833, 0.4997, 0.5428], ["Ga", 0.0005, 0.833, 0.5429], ["Ga", 0.0003, 0.3324, 0.5431], ["N", 0.0, 0.5, 0.5293], ["N", 0.1667, 0.8333, 0.5293], ["N", 0.0, 0.0, 0.5293], ["N", 0.1667, 0.3333, 0.5293], ["N", 0.3333, 0.6667, 0.5293], ["N", 0.3333, 0.1667, 0.5293], ["N", 0.5, 0.5, 0.5293], ["N", 0.6667, 0.8333, 0.5293], ["N", 0.5, 0.0, 0.5293], ["N", 0.6667, 0.3333, 0.5293], ["N", 0.8333, 0.6667, 0.5293], ["N", 0.8333, 0.1667, 0.5293], ["Ga", 0.0, 0.5, 0.4876], ["Ga", 0.1667, 0.8333, 0.4876], ["Ga", 0.0, 0.0, 0.4876], ["Ga", 0.1667, 0.3333, 0.4876], ["Ga", 0.3333, 0.6667, 0.4876], ["Ga", 0.3333, 0.1667, 0.4876], ["Ga", 0.5, 0.5, 0.4876], ["Ga", 0.6667, 0.8333, 0.4876], ["Ga", 0.5, 0.0, 0.4876], ["Ga", 0.6667, 0.3333, 0.4876], ["Ga", 0.8333, 0.6667, 0.4876], ["Ga", 0.8333, 0.1667, 0.4876], ["N", 0.1667, 0.6667, 0.4739], ["N", 0.3333, 1.0, 0.4739], ["N", 0.1667, 0.1667, 0.4739], ["N", 0.3333, 0.5, 0.4739], ["N", 0.5, 0.8333, 0.4739], ["N", 0.5, 0.3333, 0.4739], ["N", 0.6667, 0.6667, 0.4739], ["N", 0.8333, 1.0, 0.4739], ["N", 0.6667, 0.1667, 0.4739], ["N", 0.8333, 0.5, 0.4739], ["N", 0.0, 0.8333, 0.4739], ["N", 1.0, 0.3333, 0.4739], ["Ga", 0.1667, 0.6667, 0.4322], ["Ga", 0.3333, 1.0, 0.4322], ["Ga", 0.1667, 0.1667, 0.4322], ["Ga", 0.3333, 0.5, 0.4322], ["Ga", 0.5, 0.8333, 0.4322], ["Ga", 0.5, 0.3333, 0.4322], ["Ga", 0.6667, 0.6667, 0.4322], ["Ga", 0.8333, 1.0, 0.4322], ["Ga", 0.6667, 0.1667, 0.4322], ["Ga", 0.8333, 0.5, 0.4322], ["Ga", 0.0, 0.8333, 0.4322], ["Ga", 1.0, 0.3333, 0.4322], ["N", 0.0, 0.5, 0.4185], ["N", 0.1667, 0.8333, 0.4185], ["N", 0.0, 0.0, 0.4185], ["N", 0.1667, 0.3333, 0.4185], ["N", 0.3333, 0.6667, 0.4185], ["N", 0.3333, 0.1667, 0.4185], ["N", 0.5, 0.5, 0.4185], ["N", 0.6667, 0.8333, 0.4185], ["N", 0.5, 0.0, 0.4185], ["N", 0.6667, 0.3333, 0.4185], ["N", 0.8333, 0.6667, 0.4185], ["N", 0.8333, 0.1667, 0.4185], ["Ga", 0.0, 0.5, 0.3768], ["Ga", 0.1667, 0.8333, 0.3768], ["Ga", 0.0, 0.0, 0.3768], ["Ga", 0.1667, 0.3333, 0.3768], ["Ga", 0.3333, 0.6667, 0.3768], ["Ga", 0.3333, 0.1667, 0.3768], ["Ga", 0.5, 0.5, 0.3768], ["Ga", 0.6667, 0.8333, 0.3768], ["Ga", 0.5, 0.0, 0.3768], ["Ga", 0.6667, 0.3333, 0.3768], ["Ga", 0.8333, 0.6667, 0.3768], ["Ga", 0.8333, 0.1667, 0.3768], ["N", 0.1667, 0.6667, 0.3632], ["N", 0.3333, 1.0, 0.3632], ["N", 0.1667, 0.1667, 0.3632], ["N", 0.3333, 0.5, 0.3632], ["N", 0.5, 0.8333, 0.3632], ["N", 0.5, 0.3333, 0.3632], ["N", 0.6667, 0.6667, 0.3632], ["N", 0.8333, 1.0, 0.3632], ["N", 0.6667, 0.1667, 0.3632], ["N", 0.8333, 0.5, 0.3632], ["N", 0.0, 0.8333, 0.3632], ["N", 1.0, 0.3333, 0.3632], ["H", 0.3333, 1.0, 0.3414], ["H", 0.1667, 0.1667, 0.3414], ["H", 0.3333, 0.5, 0.3414], ["H", 0.5, 0.8333, 0.3414], ["H", 0.6667, 0.6667, 0.3414], ["H", 0.6667, 0.1667, 0.3414], ["H", 0.8333, 0.5, 0.3414], ["H", 0.0, 0.8333, 0.3414], ["H", 1.0, 0.3333, 0.3414], ["Ga", 0.0015, 0.5024, 0.0016], ["Ga", 0.1659, 0.8364, 0.999], ["Ga", 0.9998, 0.9997, 0.9987], ["Ga", 0.1682, 0.3369, 0.004], ["Ga", 0.3344, 0.6693, 0.0013], ["Ga", 0.3349, 0.1658, 0.999], ["Ga", 0.4994, 0.4993, 0.0003], ["Ga", 0.6663, 0.8355, 0.0001], ["Ga", 0.497, 0.0004, 0.0002], ["Ga", 0.6704, 0.3421, 0.9985], ["Ga", 0.8357, 0.671, 0.0004], ["Ga", 0.8383, 0.1696, 0.9999], ["N", 0.1681, 0.6711, 0.0135], ["N", 0.3313, 0.001, 0.0142], ["N", 0.1675, 0.1661, 0.0131], ["N", 0.336, 0.5045, 0.0149], ["N", 0.5009, 0.8365, 0.0139], ["N", 0.5004, 0.3318, 0.0136], ["N", 0.6662, 0.6681, 0.0131], ["N", 0.8355, 0.0028, 0.0134], ["N", 0.6696, 0.1709, 0.0113], ["N", 0.8363, 0.5049, 0.0142], ["N", 0.001, 0.8367, 0.0139], ["N", 0.9992, 0.334, 0.0152], ["Ga", 0.1669, 0.668, 0.0552], ["Ga", 0.3325, 0.0001, 0.0553], ["Ga", 0.1668, 0.1652, 0.055], ["Ga", 0.3346, 0.5013, 0.056], ["Ga", 0.5004, 0.8341, 0.0554], ["Ga", 0.4999, 0.3325, 0.055], ["Ga", 0.6666, 0.6668, 0.055], ["Ga", 0.8342, 0.0005, 0.055], ["Ga", 0.6672, 0.1677, 0.0543], ["Ga", 0.8334, 0.5007, 0.0554], ["Ga", 0.0004, 0.834, 0.0551], ["Ga", 0.9992, 0.3331, 0.0562], ["N", 0.0, 0.5, 0.069], ["N", 0.1667, 0.8333, 0.069], ["N", 0.0, 0.0, 0.069], ["N", 0.1667, 0.3333, 0.069], ["N", 0.3333, 0.6667, 0.069], ["N", 0.3333, 0.1667, 0.069], ["N", 0.5, 0.5, 0.069], ["N", 0.6667, 0.8333, 0.069], ["N", 0.5, 0.0, 0.069], ["N", 0.6667, 0.3333, 0.069], ["N", 0.8333, 0.6667, 0.069], ["N", 0.8333, 0.1667, 0.069], ["Ga", 0.0, 0.5, 0.1108], ["Ga", 0.1667, 0.8333, 0.1108], ["Ga", 0.0, 0.0, 0.1108], ["Ga", 0.1667, 0.3333, 0.1108], ["Ga", 0.3333, 0.6667, 0.1108], ["Ga", 0.3333, 0.1667, 0.1108], ["Ga", 0.5, 0.5, 0.1108], ["Ga", 0.6667, 0.8333, 0.1108], ["Ga", 0.5, 0.0, 0.1108], ["Ga", 0.6667, 0.3333, 0.1108], ["Ga", 0.8333, 0.6667, 0.1108], ["Ga", 0.8333, 0.1667, 0.1108], ["N", 0.1667, 0.6667, 0.1244], ["N", 0.3333, 1.0, 0.1244], ["N", 0.1667, 0.1667, 0.1244], ["N", 0.3333, 0.5, 0.1244], ["N", 0.5, 0.8333, 0.1244], ["N", 0.5, 0.3333, 0.1244], ["N", 0.6667, 0.6667, 0.1244], ["N", 0.8333, 1.0, 0.1244], ["N", 0.6667, 0.1667, 0.1244], ["N", 0.8333, 0.5, 0.1244], ["N", 0.0, 0.8333, 0.1244], ["N", 1.0, 0.3333, 0.1244], ["Ga", 0.1667, 0.6667, 0.1662], ["Ga", 0.3333, 1.0, 0.1662], ["Ga", 0.1667, 0.1667, 0.1662], ["Ga", 0.3333, 0.5, 0.1662], ["Ga", 0.5, 0.8333, 0.1662], ["Ga", 0.5, 0.3333, 0.1662], ["Ga", 0.6667, 0.6667, 0.1662], ["Ga", 0.8333, 1.0, 0.1662], ["Ga", 0.6667, 0.1667, 0.1662], ["Ga", 0.8333, 0.5, 0.1662], ["Ga", 0.0, 0.8333, 0.1662], ["Ga", 1.0, 0.3333, 0.1662], ["N", 0.0, 0.5, 0.1798], ["N", 0.1667, 0.8333, 0.1798], ["N", 0.0, 0.0, 0.1798], ["N", 0.1667, 0.3333, 0.1798], ["N", 0.3333, 0.6667, 0.1798], ["N", 0.3333, 0.1667, 0.1798], ["N", 0.5, 0.5, 0.1798], ["N", 0.6667, 0.8333, 0.1798], ["N", 0.5, 0.0, 0.1798], ["N", 0.6667, 0.3333, 0.1798], ["N", 0.8333, 0.6667, 0.1798], ["N", 0.8333, 0.1667, 0.1798], ["Ga", 0.0, 0.5, 0.2215], ["Ga", 0.1667, 0.8333, 0.2215], ["Ga", 0.0, 0.0, 0.2215], ["Ga", 0.1667, 0.3333, 0.2215], ["Ga", 0.3333, 0.6667, 0.2215], ["Ga", 0.3333, 0.1667, 0.2215], ["Ga", 0.5, 0.5, 0.2215], ["Ga", 0.6667, 0.8333, 0.2215], ["Ga", 0.5, 0.0, 0.2215], ["Ga", 0.6667, 0.3333, 0.2215], ["Ga", 0.8333, 0.6667, 0.2215], ["Ga", 0.8333, 0.1667, 0.2215], ["N", 0.1667, 0.6667, 0.2352], ["N", 0.3333, 1.0, 0.2352], ["N", 0.1667, 0.1667, 0.2352], ["N", 0.3333, 0.5, 0.2352], ["N", 0.5, 0.8333, 0.2352], ["N", 0.5, 0.3333, 0.2352], ["N", 0.6667, 0.6667, 0.2352], ["N", 0.8333, 1.0, 0.2352], ["N", 0.6667, 0.1667, 0.2352], ["N", 0.8333, 0.5, 0.2352], ["N", 0.0, 0.8333, 0.2352], ["N", 1.0, 0.3333, 0.2352], ["H", 0.3333, 1.0, 0.257], ["H", 0.1667, 0.1667, 0.257], ["H", 0.3333, 0.5, 0.257], ["H", 0.5, 0.8333, 0.257], ["H", 0.6667, 0.6667, 0.257], ["H", 0.6667, 0.1667, 0.257], ["H", 0.8333, 0.5, 0.257], ["H", 0.0, 0.8333, 0.257], ["H", 1.0, 0.3333, 0.257], ["O", 0.3349, 0.6736, 0.9619], ["O", 0.8687, 0.4932, 0.8003], ["Zr", 0.8044, 0.9835, 0.9348], ["Ta", 0.2735, 0.6849, 0.673], ["O", 0.1944, 0.966, 0.8391], ["O", 0.1467, 0.9652, 0.6858], ["Zr", 0.8381, 0.3377, 0.7246], ["O", 0.4778, 0.1491, 0.6805], ["Ta", 0.5317, 0.9173, 0.8788], ["Ta", 0.6336, 0.1742, 0.6612], ["Ta", 0.7474, 0.533, 0.932], ["O", 0.6787, 0.8553, 0.7935], ["Zr", 0.608, 0.6729, 0.8783], ["O", 0.1908, 0.0966, 0.7362], ["O", 0.5477, 0.399, 0.7897], ["O", 0.4565, 0.9968, 0.9625], ["O", 0.127, 0.4313, 0.8635], ["O", 0.6723, 0.865, 0.9616], ["O", 0.1688, 0.3439, 0.9648], ["O", 0.8677, 0.8739, 0.9114], ["O", 0.1335, 0.7313, 0.7976], ["Ta", 0.0225, 0.3486, 0.9397], ["O", 0.6976, 0.057, 0.9076], ["O", 0.3125, 0.1328, 0.6366], ["Ta", 0.2964, 0.9967, 0.6632], ["Ta", 0.0347, 0.964, 0.7191], ["Ta", 0.2532, 0.352, 0.8777], ["O", 0.1558, 0.8547, 0.96], ["O", 0.369, 0.818, 0.8557], ["O", 0.2073, 0.8487, 0.6361], ["O", 0.7098, 0.2339, 0.7573], ["O", 0.991, 0.7847, 0.7331], ["O", 0.0079, 0.4759, 0.9633], ["Ta", 0.5187, 0.0506, 0.7797], ["Zr", 0.3206, 0.3346, 0.9398], ["Ta", 0.7011, 0.3647, 0.7858], ["O", 0.3887, 0.9275, 0.8061], ["O", 0.5156, 0.0203, 0.6372], ["O", 0.8744, 0.7449, 0.7868], ["Zr", 0.4863, 0.4879, 0.8231], ["O", 0.4959, 0.3786, 0.7262], ["Ta", 0.9044, 0.5478, 0.6602], ["O", 0.8807, 0.1791, 0.9588], ["O", 0.0875, 0.6618, 0.8555], ["O", 0.3459, 0.8686, 0.6842], ["O", 0.8347, 0.361, 0.8623], ["O", 0.8566, 0.6543, 0.6371], ["O", 0.4252, 0.1231, 0.7612], ["O", 0.8488, 0.6897, 0.9612], ["O", 0.3547, 0.8572, 0.9117], ["O", 0.6712, 0.8262, 0.6369], ["O", 0.3343, 0.3027, 0.8428], ["Ta", 0.3275, 0.6715, 0.9236], ["O", 0.6308, 0.1976, 0.8072], ["O", 0.4998, 0.5196, 0.6377], ["O", 0.6941, 0.3931, 0.9033], ["O", 0.7499, 0.1916, 0.6916], ["O", 0.7988, 0.4598, 0.6939], ["O", 0.8941, 0.3284, 0.9099], ["O", 0.542, 0.9266, 0.7572], ["Ta", 0.015, 0.4941, 0.8766], ["O", 0.4603, 0.7026, 0.6831], ["O", 0.8138, 0.1434, 0.6386], ["O", 0.9715, 0.9963, 0.6349], ["O", 0.9921, 0.3012, 0.7237], ["O", 0.4328, 0.5939, 0.7992], ["Ta", 0.2275, 0.8177, 0.8312], ["O", 0.5036, 0.1395, 0.9117], ["O", 0.1176, 0.283, 0.6396], ["O", 0.4764, 0.4707, 0.9621], ["Zr", 0.3487, 0.262, 0.7562], ["O", 0.9846, 0.0269, 0.8128], ["O", 0.0778, 0.6512, 0.6773], ["O", 0.6939, 0.3962, 0.9611], ["O", 0.3026, 0.6486, 0.6361], ["O", 0.5156, 0.7654, 0.9061], ["Ta", 0.1699, 0.472, 0.7339], ["O", 0.3268, 0.1609, 0.9582], ["O", 0.3093, 0.6465, 0.7488], ["O", 0.1029, 0.1755, 0.8617], ["O", 0.9073, 0.9683, 0.7486], ["O", 0.6427, 0.8613, 0.8608], ["O", 0.7034, 0.657, 0.686], ["O", 0.6612, 0.6056, 0.8439], ["O", 0.5944, 0.1001, 0.863], ["Ta", 0.3531, 0.0166, 0.9334], ["O", 0.1293, 0.5586, 0.9128], ["O", 0.6921, 0.3382, 0.639], ["O", 0.7771, 0.4905, 0.75], ["O", 0.2505, 0.3735, 0.7495], ["O", 0.3319, 0.5061, 0.914], ["Ta", 0.1673, 0.1195, 0.8297], ["O", 0.9785, 0.9796, 0.9589], ["Zr", 0.9787, 0.6527, 0.7686], ["Ta", 0.0045, 0.8438, 0.9327], ["Ta", 0.7019, 0.2326, 0.8918], ["O", 0.9312, 0.6569, 0.9147], ["O", 0.4157, 0.5361, 0.8628], ["Ta", 0.8571, 0.9009, 0.7857], ["O", 0.6396, 0.5965, 0.9146], ["O", 0.3522, 0.2907, 0.9], ["O", 0.1705, 0.9643, 0.9132], ["O", 0.0241, 0.5204, 0.7452], ["O", 0.2512, 0.1972, 0.7948], ["O", 0.2098, 0.5172, 0.6953], ["O", 0.6194, 0.6709, 0.7448], ["Ta", 0.9653, 0.1297, 0.6561], ["Ta", 0.5825, 0.6751, 0.6612], ["O", 0.1159, 0.2819, 0.9134], ["Zr", 0.6679, 0.5493, 0.7233], ["Zr", 0.5023, 0.7277, 0.7663], ["O", 0.9628, 0.0535, 0.6922], ["O", 0.9706, 0.4636, 0.6357]]}, "definitions": "The barrier for holes is the channel's valence edge less the insulator's, and that for electrons is the insulator's conduction edge less the channel's. By our own rule, the glass's valence edge passes over one filled level for every 20 anions, which in oxides usually puts it 0.2 to 0.7 eV under the highest, and with nitrogen can put it further. Its conduction edge passes over up to as many empty levels that are spread over fewer than ten atoms.", "run_times": ["r²SCAN and HSE06 on the channel's crystal (4 atoms): 11 s on 16 vCPUs (Intel Xeon).", "melt, quench and vibrations of the glass with PET-MAD, 6 runs (97 atoms): 1,960 to 2,048 s each on 4 vCPUs (AMD EPYC).", "r²SCAN relaxation of the glass in the DFT code, 6 runs (97 atoms): 258 to 1,275 s each on 16 vCPUs (AMD EPYC, Intel Xeon).", "levels of the glass in the DFT code, once with HSE06 and twice with dielectric-dependent PBE0, 6 runs (97 atoms): 197 to 772 s each on 16 vCPUs (AMD EPYC, Intel Xeon).", "melt and quench of the insulator on the channel with PET-MAD, 10 runs (281 atoms): 1,054 to 2,757 s each on 16 vCPUs (AMD EPYC, Intel Xeon).", "r²SCAN relaxation of the stack in the DFT code, 10 runs (371 atoms): 693 to 1,557 s each on 16 vCPUs (Intel Xeon)."]}